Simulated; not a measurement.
{"fragment": "NiCl", "formula": "NiCl", "covered_by": "Ni*, 18 in the cell, or 15.6 a nm²", "face": "NiSi₂(111)", "about": "Part of a network of reactions for the thermal atomic layer deposition of NiSi2 on itself. The slab was cut from the crystal at rev-vdW-DF2's lattice (a = 5.437 Å), and is 10.9 Å thick, with its lowest 50% of atoms held and Si outermost. In rev-vdW-DF2 it had the lowest surface energy of 18 endings of 9 low-index faces that aren't polar, each in its smallest cell, at chemical potentials midway between those of the film's equilibria with its two neighbouring solids. In rev-vdW-DF2's tests of this slab with Cl, CO and an adatom, a finer k-mesh than the energies' moved an energy of adsorption by up to 0.02 eV (2.5%), a wider cell (where the site was the same) by 0.009 eV (1.1%), and more held layers by 0.01 eV (1.2%), where the percentages are of those energies' mean size.", "method": "Plane-wave PAW DFT in our DFT code. rev-vdW-DF2 made the structures and vibrations, from starts that learned potentials proposed, and r²SCAN+rVV10, optB88-vdW and RPBE are single points on those structures. optB88-vdW is close kin to rev-vdW-DF2, so their agreement shows little. RPBE has no dispersion, so it binds large fragments too weakly, to the slab and to each other. A star marks what is adsorbed. Energies are electronic, with no zero-point energy unless they say so. PET-MAD ran with D3 dispersion. The slab is Ni36Si72, with its lowest 54 atoms held, in a cell of 1.15 nm² by 30 Å, with a dipole correction. Its k-mesh is 2×2 shifted for structures and 3×3 shifted for energies, which are extrapolated from a Gaussian smearing of 0.2 eV. Each energy had a search for lower electronic states. rev-vdW-DF2's also tested for a magnet, and the other methods have spin only where it found one. But r²SCAN+rVV10, which favours magnets, was tried with spin on this layer in any case. In a bond or a structure the slab's atoms are marked (s) and the layer's (l), and z is from the slab's highest atom under the layer alone. Atoms count as bonded within 1.22 times the sum of their covalent radii plus 0.1 Å, and hollows of different stacking aren't told apart. Wavenumbers are with the slab held still, so by the reduced mass the stretch of a bond to one of its atoms is too low, by up to about half where that atom is much the lighter. The layer is held still too, so the stretch of a heavy atom's bond to one of its light atoms can be several times too low. The layer serves as the surface. Its atoms stay near their places in the lowest arrangement found in which all touch the slab, and none of the slab's moves by over about 1.8 Å. Each energy is taken against that layer alone. Whatever the equation names is added to the whole layer. Whether such a layer would form, or last at a process's temperature, isn't tested here.", "the_layer_alone_in_rev-vdW-DF2": {"copies_by_their_bonds": {"Ni to 3 Ni and 4 Si": 9, "Ni to 1 Ni and 3 Si": 9}, "contacts_of_bonding_length_between_copies": {"Ni–Ni": 27}, "it_rebuilds_the_face": "It moves atoms of the slab by up to about 1.4 Å."}, "known_errors": ["Against 9 binding energies of H, O and small molecules on Ru, Rh and Ir, derived from measurements, the mean absolute error was 0.33 eV (29% of the mean size) in rev-vdW-DF2, 0.49 (43%) in r²SCAN+rVV10, 0.33 (29%) in optB88-vdW and 0.29 (25%) in RPBE. In rev-vdW-DF2, all of them were too strong. RPBE's error is mostly that of NH₃ and two alkanes, which it binds too weakly or not at all. In rev-vdW-DF2, 7 differences between them of over 0.2 eV (0.61 on average) were 25% off, and 100% had the right sign. So rev-vdW-DF2 missed our pass mark (0.2 eV and 25%, with differences under 50% off and 85% right in sign). Trends between faces are barely tested. No measured case had a halogen, a precursor or a large ligand, or was on Mo or a compound.", "In all 26 whole reactions that were checked against tabulated enthalpies (of metal halides, carbonyls and RuO₄), all four methods put the way from the gaseous precursor to the film too far uphill, by a mean 1.6 to 1.9 eV a molecule (47% to 57% of the mean size). Their spread doesn't show this error, and how it's shared among the steps is unknown.", "That check is of clean faces. Among spectators only two values were checked, water's binding among O on Ru and CO's barrier to burning among O on Rh (with 0.44 of a layer, against the measured 0.5), and the mean absolute error was 0.18 eV (20% of the mean size) in rev-vdW-DF2, 0.33 (37%) in r²SCAN+rVV10, 0.18 (21%) in optB88-vdW and 0.27 (30%) in RPBE. These are too few for a pass.", "A lower arrangement may exist. A fragment that is no step's reactant has seldom had such a start.", "Of 161 random states and tops on covered faces, a search twice as long from another seed found one lower by over 0.1 eV for 29 (18%), by 1.12 eV at most, and only a higher one for 25. It found one for 1 of the 2 that had none.", "In 14 random cases with no spin in the narrower cells, VASP's r²SCAN+rVV10 gave the saddles' heights over their two ends within 0.008 eV of this program's on average (1.0% of their mean size), and 0.04 eV at worst."], "search": "The learned potential PET-MAD relaxed 40 starts, and then 16 changes to the lowest. Another learned potential relaxed the lowest again, with more starts. DFT relaxed 3 of the proposed structures.", "reaction": "Ni(solid) + HCl(g) → NiCl* + 0.5 H2(g)", "its_energy_eV": {"covered": {"rev-vdW-DF2": -0.91, "r²SCAN+rVV10": -0.97, "optB88-vdW": -0.96, "RPBE": -0.68, "range": "0.29 eV, 33% of their mean size (0.06 eV without RPBE)", "signs": "agree"}, "clean": {"rev-vdW-DF2": -1.35, "r²SCAN+rVV10": -1.41, "optB88-vdW": -1.36, "RPBE": -1.15}}, "rise_from_the_clean_face_eV": {"rev-vdW-DF2": 0.44, "r²SCAN+rVV10": 0.45, "optB88-vdW": 0.4, "RPBE": 0.47, "range": "0.07 eV, 16% of their mean size (0.05 eV without RPBE)", "signs": "agree"}, "in_rev-vdW-DF2": {"bonded": "Ni to 4 Ni and 1 Si; Cl to 1 Ni", "bonded_on_the_clean_face": "Ni to 3 Ni and 4 Si; Cl to 1 Si", "bonds_to_the_slab_Å": {"Ni1–Ni(l)": [2.35, 2.44, 2.44, 2.53], "Ni1–Si(s)": [2.41], "Cl2–Ni(l)": [2.3]}, "own_bonds_Å": {"Ni1–Cl2": 2.16}, "bader_charge_e": -0.33, "bader_charges_e": {"Ni1": 0.17, "Cl2": -0.51}, "work_function_eV": {"the_layer_alone": 4.96, "with_it": 5.23}, "wavenumbers_cm-1": "48 111 118 156 192 335", "structure_Å": "Ni1 0.00 0.00 1.70; Cl2 1.54 -0.86 2.94; Si(s) -1.77 1.03 0.43; Ni(l) 0.09 -0.05 -0.65; Ni(l) 2.02 -1.16 0.71; Ni(l) 0.19 2.15 0.55; Ni(l) -1.77 -1.24 0.55"}, "run_times": ["a search for a fragment's layers with the learned potential PET-MAD (135 atoms): 3,081 s on 16 vCPUs (AMD EPYC).", "anneals by molecular dynamics, and relaxations with a learned potential, and not DFT (126 atoms): 50 s on one shared H100.", "relaxations with a learned potential, and not DFT, 2 runs (126 to 128 atoms): 1 to 6 s each on one shared H100.", "rev-vdW-DF2 relaxation of a slab in our DFT code, 6 runs (126 to 128 atoms): 152 to 418 s each on 16 vCPUs (AMD EPYC, Intel Xeon).", "rev-vdW-DF2 single point on a slab in our DFT code, with a search for lower electronic states, 4 runs (126 to 128 atoms): 41 to 895 s each on 16 vCPUs (AMD EPYC, Intel Xeon).", "a search for a fragment's poses with the learned potential PET-MAD (128 atoms): 263 s on 16 vCPUs (Intel Xeon).", "r²SCAN+rVV10 single point on a slab in our DFT code, with a search for lower electronic states, 2 runs (126 to 128 atoms): 311 to 452 s each on 16 vCPUs (Intel Xeon).", "optB88-vdW single point on a slab in our DFT code, with a search for lower electronic states, 2 runs (126 to 128 atoms): 65 to 110 s each on 16 vCPUs (AMD EPYC, Intel Xeon).", "RPBE single point on a slab in our DFT code, with a search for lower electronic states, 2 runs (126 to 128 atoms): 60 to 63 s each on 16 vCPUs (AMD EPYC).", "r²SCAN+rVV10 single point on a slab in our DFT code, with a search for lower electronic states, 2 runs (126 to 128 atoms): 593 to 729 s each on 32 vCPUs (AMD EPYC, Intel Xeon).", "rev-vdW-DF2 force constants of an adsorbate by finite differences in our DFT code (128 atoms): 302 s on 16 vCPUs (AMD EPYC)."]}